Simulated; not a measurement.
{"formula": "Ca2Pd3As", "space_group": "R-3m", "property": "optical response and colour of a metal", "method": {"name": "r²SCAN", "program": "dft", "known_error": "In our tests on 21 metals, its reflectance near 633 nm missed the measured one by 4 percentage points in the median, but by 19 to 28 in copper, TiN and AuAl₂, and in an earlier test by 38 in VN."}, "notes": ["The spectrum is that of independent particles, without local fields or spin–orbit coupling. The free electrons' damping isn't calculated, but taken as 0.1 eV. The transitions between bands are smeared by 0.1 eV, and their lifetimes, which would smooth peaks and dips, are left out.", "A reflectance is a flat surface's at normal incidence, and the colour is that of its mirror reflection in daylight. They and ε are means over polarisations. The film is free-standing and has that mean ε, and the sunlight is AM1.5G. The sphere is far smaller than the wavelength, and a value for a range is a mean over photon energy.", "The lowest plasmon is taken as the first energy at which ε₁ rises through zero with an ε₂ under 2, or under 5 if that zero is sharp. The strongest peak of energy loss can lie far higher. Over 8 eV ε₁ often grazes zero, so the plasmon can be many eV wide, and another zero could have counted. Its energy hasn't been tested against measurement."], "values": {"unscreened_plasma_energy_of_free_electrons_eV": 4.78, "least_unscreened_plasma_energy_over_polarisations_eV": 4.0, "polarisation_of_plasmon_and_onset": "along c", "lowest_plasmon_eV": 10.53, "interband_onset_eV": null, "reflectance_percent": {"450 nm": 54, "550 nm": 56, "633 nm": 54, "650 nm": 55}, "permittivity_at_633_nm": {"ε1": -5.2, "ε2": 11}, "interband_ε2": {"0.5 eV": 65, "0.75 eV": 50, "1 eV": 38, "1.25 eV": 24, "1.5 eV": 16, "2 eV": 11, "3 eV": 7.2, "5 eV": 5.5}, "plasmonic_quality_−ε1/ε2_at_633_nm": 0.47, "colour_CIELAB": {"L*": 80, "a*": -1, "b*": 2, "C*": 2}, "sunlight_absorbed_by_an_opaque_piece_percent": 36, "daylight_through_a_10_nm_film_percent": 37, "width_of_hyperbolic_range_eV": 0.0, "absorption_of_a_small_sphere_in_water_um2_per_um3": {"400 to 700 nm": 26, "700 to 1350 nm": 6.0}, "mean_interband_ε2_from_800_to_2500_nm": 37}, "structure": {"cell": {"a": 5.559, "c": 12.626}, "sites": [["Ca", "6c", 0, 0, 0.3734], ["Pd", "9d", 0.5, 0, 0.5], ["As", "3a", 0, 0, 0]], "relaxed_in": "r²SCAN", "starting_structure": "a calculated one from the Alexandria database"}, "ground_state": {"method": "r²SCAN", "program": "dft", "energy_above_hull_meV_per_atom": 74, "magnetic_order": "none"}, "notes_on_the_results": {"notes": ["The free electrons' plasma energy is 4.78 eV (4.0 across c and 6.1 along c). The plasmon is given for light polarised along c, where the crystal conducts best. That polarisation's ε₁ first rises through zero at 4.61 eV, but with an ε₂ of 4.6 that is too damped to count as a plasmon. With such a loss a zero counts only if its width is under a fifth of its energy, and this one's width is 1.57 eV. The lowest zero that is sharp, or has little loss, is the plasmon at 10.53 eV.", "Up to 8 eV, the mean ε₂ of the transitions between bands has a local peak of 6.8 at 5.3 eV. For light polarised along c, the ε₂ of the transitions between bands is already over 1 at 0.3 eV, the lowest energy that is looked at, so no onset is given. A clear window, in which it stays under 1 just above the plasmon, is looked for only where the plasmon lies under 5 eV.", "At 633 nm, by axis, ε is −0.02 + 11i across c and −16 + 12i along c. Depending on the polarisation, it reflects 43% across c and 76% along c, a contrast of 33 points.", "The absorption of a small sphere of it in water has no strong, clear peak between 0.5 and 5 eV, but rises to 58 μm² per μm³ by 5 eV. The sphere's plasmon needs ε₁ near −3.5 and a small ε₂.", "From 5.99 eV to 6.84 eV, ε₁ is negative for one polarisation and positive for another, and that is the widest of several such stretches. But to count as hyperbolic it has to be larger in size than ε₂ in both, and no such range is 0.05 eV wide. Within that stretch it comes nearest at 6.60 eV, where ε is 0.54 + 4.1i across c and −1.7 + 4.2i along c."]}, "run_times": {"this_property": ["r²SCAN single point with independent-particle optics (6 atoms, 8×8×8 k-mesh, 105 bands, k·p interpolation between the k-points): 66 s on 4 vCPUs (AMD EPYC)."]}}